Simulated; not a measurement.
{"formula": "Mn2Fe4Ge2C", "space_group": "Fmmm", "property": "electric field gradients and quadrupole couplings", "method": {"name": "r²SCAN", "program": "dft", "known_error": "In our tests on 74 crystals, none a known magnet or with a U, 83 quadrupole couplings lay typically 10% from the measured ones, but small ones can be far off, and in four salts with nearly degenerate d orbitals Fe's Mössbauer splittings were mostly 1.6 to 3 times too large."}, "notes": ["The gradients are for atoms at rest. Vzz is the tensor's principal value of largest size. A coupling is the size of eQVzz/h, for the isotope's tabulated quadrupole moment Q (Stone, IAEA, INDC(NDS)-0833, 2021). A site's number counts its element's sites in the structure's order.", "The gradients are those of the magnetic state, whose order, uneven filling of the orbitals or slight distortion can give a site a gradient or an asymmetry that the structure's symmetry forbids. Where it makes a site's atoms differ, the largest is given. An NQR line leaves out the hyperfine field of that order, which would split it.", "The remaining notes are on the crystal's structure and ground state.", "r²SCAN puts the magnetic metals Cr, Fe and Co too low in energy beside many of their compounds, so one that has been made can seem unstable, most of all where that element is among its competing phases.", "r²SCAN can give a metal moments that are too large, or that the real one lacks, and can choose the wrong order."], "caution": "The crystal's structure or ground state is in some doubt; see the notes after the results.", "values": {"sites": {"Mn": {"Vzz_1e21_V_per_m2": -9.31, "asymmetry": 0.2, "Vzz_axis": "along c (towards a neighbouring C)", "isotope": "55Mn", "quadrupole_coupling_size_MHz": 74.3, "highest_NQR_line_MHz": 22.1}, "Fe1": {"Vzz_1e21_V_per_m2": -5.15, "asymmetry": 0.22}, "Fe2": {"Vzz_1e21_V_per_m2": -8.26, "asymmetry": 0.43}, "Ge": {"Vzz_1e21_V_per_m2": -3.7, "asymmetry": 0.62, "isotope": "73Ge", "quadrupole_coupling_size_MHz": 17.5, "highest_NQR_line_MHz": 2.83}, "C": {"Vzz_1e21_V_per_m2": -0.29, "asymmetry": 0.68}}}, "structure": {"cell": {"a": 6.829, "b": 7.786, "c": 8.187}, "sites": [["Mn", "8i", 0, 0, 0.2389], ["Fe", "8g", 0.2897, 0, 0], ["Fe", "8h", 0, 0.2473, 0], ["Ge", "8f", 0.25, 0.25, 0.25], ["C", "4a", 0, 0, 0]], "relaxed_in": "r²SCAN", "starting_structure": "a calculated one from the Alexandria database"}, "ground_state": {"method": "r²SCAN", "program": "dft", "energy_above_hull_meV_per_atom": 135, "magnetic_order": "antiferromagnetic"}, "notes_on_the_results": {"notes": ["By Löwdin's projections, Mn's d orbitals hold 5.75 electrons, and dxy + dx²−y² − (dxz + dyz)/2 − dz² is −0.13, with z along the axis of Vzz. These counts move charge from anions to cations, so they compare only between sites with like neighbours, and to about 0.03 electron. A positive imbalance makes Vzz more positive, but uneven p orbitals, which aren't counted, often outweigh it.", "At Fe1, Fe2, Ge and C, a coarser mesh of k-points may change the gradient by up to a quarter, or by 0.04 × 10²¹ V/m² where it is small.", "The remaining notes are on the crystal's structure and ground state.", "The crystal's relaxation began in space group I4/mmm with 9 atoms in the primitive cell, and didn't keep that symmetry.", "Against the structure on which the magnetic orders were first compared, the lowest one's relaxation strains the crystal by up to 7.2% and shifts atoms by up to 0.18 Å."]}, "run_times": {"this_property": ["r²SCAN single point with electric field gradients, 2 runs (18 atoms, spin-polarised): 57 s (392 k-points) and 95 s (864 k-points) on 16 vCPUs (AMD EPYC).", "r²SCAN single point (18 atoms, 432 k-points, spin-polarised): 77 s on 16 vCPUs (AMD EPYC).", "Together these used 61 vCPU-minutes."]}}